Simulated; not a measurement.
{"formula": "AgAsSe3F6", "space_group": "C2/m", "property": "shifts of the vibrations at Γ with pressure", "method": {"name": "harmonic modes at Γ, from force constants by displacements in r²SCAN+rVV10, in cells with 2% less and more volume, with the shape and atoms relaxed", "program": "The DFT code, with our own scripts for the modes and their slopes", "known_error": "In our tests on 14 insulators without moments, half of 62 measured slopes, all under 10 cm⁻¹ per GPa, were met within 0.4, and nine in ten within 1.1."}, "notes": ["A Grüneisen parameter is −d ln ν/d ln V, and a slope is that times the frequency over the bulk modulus, both at zero pressure and 0 K.", "Under 50 cm⁻¹ neither a Grüneisen parameter nor a slope counts as a value, since a small error in the forces can change them much.", "In our tests, two codes' Grüneisen parameters differed by up to 0.15 for lines above 170 cm⁻¹, and mostly by up to 0.4 for those from 90 to 150, and none under 90 was compared. For a line near 90 cm⁻¹ that pressure softens fast, they were −5.9 and −4.4.", "Polar modes are taken at their transverse frequencies.", "The cell's angles change too, so the axes' changes needn't add up to the volume's.", "Wavevectors q are in the reciprocal axes of the conventional cell.", "The remaining notes are on the crystal's structure and ground state.", "r²SCAN+rVV10 puts Cu's and Ag's filled d levels too high, so such a compound's gap is typically 1 to 2 eV too narrow, and can close."], "caution": "Some of these results are doubtful; see the notes after them.", "values": {"highest_mode_slope_cm-1_per_GPa": 2.2, "highest_mode_gruneisen_parameter": 0.09, "least_gruneisen_parameter_of_modes_from_50_cm-1": -0.01, "modes": [{"frequency_cm-1": 31, "symmetry": "Au", "allowed_in": "infrared", "gruneisen_parameter": null, "slope_cm-1_per_GPa": null, "kinetic_energy_and_motion": "Ag 91%"}, {"frequency_cm-1": 32, "symmetry": "Bg", "allowed_in": "Raman", "gruneisen_parameter": null, "slope_cm-1_per_GPa": null, "kinetic_energy_and_motion": "F 82%, Se 16%; turns AsF₆ groups"}, {"frequency_cm-1": 35, "symmetry": "Bu", "allowed_in": "infrared", "gruneisen_parameter": null, "slope_cm-1_per_GPa": null, "kinetic_energy_and_motion": "Ag 62%, F 24%"}, {"frequency_cm-1": 42, "symmetry": "Bu", "allowed_in": "infrared", "gruneisen_parameter": null, "slope_cm-1_per_GPa": null, "kinetic_energy_and_motion": "Ag 66%, F 20%"}, {"frequency_cm-1": 45, "symmetry": "Bg", "allowed_in": "Raman", "gruneisen_parameter": null, "slope_cm-1_per_GPa": null, "kinetic_energy_and_motion": "F 39%, Se 39%, As 22%; shifts AsF₆ groups"}, {"frequency_cm-1": 45, "symmetry": "Au", "allowed_in": "infrared", "gruneisen_parameter": null, "slope_cm-1_per_GPa": null, "kinetic_energy_and_motion": "Ag 70%, Se 18%"}, {"frequency_cm-1": 52, "symmetry": "Bu", "allowed_in": "infrared", "gruneisen_parameter": 3.2, "slope_cm-1_per_GPa": 6.0, "kinetic_energy_and_motion": "F 45%, Se 23%, Ag 22%"}, {"frequency_cm-1": 59, "symmetry": "Bg", "allowed_in": "Raman", "gruneisen_parameter": 2.5, "slope_cm-1_per_GPa": 5.1, "kinetic_energy_and_motion": "F 47%, Se 35%, As 18%"}, {"frequency_cm-1": 62, "symmetry": "Bg", "allowed_in": "Raman", "gruneisen_parameter": 4.0, "slope_cm-1_per_GPa": 8.7, "kinetic_energy_and_motion": "Se 62%, F 32%; turns Se₆ groups"}, {"frequency_cm-1": 64, "symmetry": "Bu", "allowed_in": "infrared", "gruneisen_parameter": 3.4, "slope_cm-1_per_GPa": 7.7, "kinetic_energy_and_motion": "F 70%, Ag 23%; turns AsF₆ groups"}, {"frequency_cm-1": 67, "symmetry": "Bg", "allowed_in": "Raman", "gruneisen_parameter": 3.2, "slope_cm-1_per_GPa": 7.5, "kinetic_energy_and_motion": "Se 52%, F 31%, As 16%"}, {"frequency_cm-1": 71, "symmetry": "Bu", "allowed_in": "infrared", "gruneisen_parameter": 3.2, "slope_cm-1_per_GPa": 8.0, "kinetic_energy_and_motion": "F 64%"}, {"frequency_cm-1": 72, "symmetry": "Ag", "allowed_in": "Raman", "gruneisen_parameter": 1.7, "slope_cm-1_per_GPa": 4.2, "kinetic_energy_and_motion": "F 51%, As 34%; shifts AsF₆ groups"}, {"frequency_cm-1": 78, "symmetry": "Au", "allowed_in": "infrared", "gruneisen_parameter": 3.9, "slope_cm-1_per_GPa": 10.7, "kinetic_energy_and_motion": "F 47%, Se 36%, As 16%"}, {"frequency_cm-1": 81, "symmetry": "Ag", "allowed_in": "Raman", "gruneisen_parameter": 2.0, "slope_cm-1_per_GPa": 5.8, "kinetic_energy_and_motion": "Se 89%; turns Se₆ groups"}, {"frequency_cm-1": 84, "symmetry": "Bu", "allowed_in": "infrared", "gruneisen_parameter": 2.4, "slope_cm-1_per_GPa": 7.1, "kinetic_energy_and_motion": "F 47%, Ag 28%"}, {"frequency_cm-1": 86, "symmetry": "Au", "allowed_in": "infrared", "gruneisen_parameter": 3.0, "slope_cm-1_per_GPa": 9.2, "kinetic_energy_and_motion": "F 77%, Ag 16%; turns AsF₆ groups"}, {"frequency_cm-1": 96, "symmetry": "Ag", "allowed_in": "Raman", "gruneisen_parameter": 3.8, "slope_cm-1_per_GPa": 12.8, "kinetic_energy_and_motion": "F 99%; turns AsF₆ groups"}, {"frequency_cm-1": 99, "symmetry": "Bg", "allowed_in": "Raman", "gruneisen_parameter": 4.0, "slope_cm-1_per_GPa": 14.1, "kinetic_energy_and_motion": "F 83%; turns AsF₆ groups"}, {"frequency_cm-1": 105, "symmetry": "Bu", "allowed_in": "infrared", "gruneisen_parameter": 1.5, "slope_cm-1_per_GPa": 5.6, "kinetic_energy_and_motion": "Se 50%, Ag 44%"}, {"frequency_cm-1": 114, "symmetry": "Bg", "allowed_in": "Raman", "gruneisen_parameter": 1.0, "slope_cm-1_per_GPa": 3.9, "kinetic_energy_and_motion": "Se 94%; bends Se₆ groups"}, {"frequency_cm-1": 116, "symmetry": "Au", "allowed_in": "infrared", "gruneisen_parameter": 0.8, "slope_cm-1_per_GPa": 3.2, "kinetic_energy_and_motion": "Se 98%; bends Se₆ groups"}, {"frequency_cm-1": 118, "symmetry": "Bu", "allowed_in": "infrared", "gruneisen_parameter": 1.6, "slope_cm-1_per_GPa": 6.8, "kinetic_energy_and_motion": "Ag 70%, Se 27%; stretches Ag–Se"}, {"frequency_cm-1": 132, "symmetry": "Ag", "allowed_in": "Raman", "gruneisen_parameter": 1.0, "slope_cm-1_per_GPa": 4.8, "kinetic_energy_and_motion": "Se 95%; bends Se₆ groups"}, {"frequency_cm-1": 139, "symmetry": "Bu", "allowed_in": "infrared", "gruneisen_parameter": 1.3, "slope_cm-1_per_GPa": 6.4, "kinetic_energy_and_motion": "Se 78%, Ag 20%; bends Se₆ groups"}, {"frequency_cm-1": 177, "symmetry": "Ag", "allowed_in": "Raman", "gruneisen_parameter": 0.9, "slope_cm-1_per_GPa": 5.6, "kinetic_energy_and_motion": "Se 99%; bends Se₆ groups"}, {"frequency_cm-1": 194, "symmetry": "Bu", "allowed_in": "infrared", "gruneisen_parameter": 0.99, "slope_cm-1_per_GPa": 6.8, "kinetic_energy_and_motion": "Se 89%; bends Se₆ groups"}, {"frequency_cm-1": 211, "symmetry": "Au", "allowed_in": "infrared", "gruneisen_parameter": 0.6, "slope_cm-1_per_GPa": 4.4, "kinetic_energy_and_motion": "Se 95%; stretches Se–Se antisymmetrically"}, {"frequency_cm-1": 226, "symmetry": "Bg", "allowed_in": "Raman", "gruneisen_parameter": 0.17, "slope_cm-1_per_GPa": 1.3, "kinetic_energy_and_motion": "F 100%; bends AsF₆ groups"}, {"frequency_cm-1": 230, "symmetry": "Bu", "allowed_in": "infrared", "gruneisen_parameter": 0.19, "slope_cm-1_per_GPa": 1.5, "kinetic_energy_and_motion": "F 100%; bends AsF₆ groups"}, {"frequency_cm-1": 238, "symmetry": "Au", "allowed_in": "infrared", "gruneisen_parameter": 0.38, "slope_cm-1_per_GPa": 3.2, "kinetic_energy_and_motion": "F 96%; bends AsF₆ groups"}, {"frequency_cm-1": 241, "symmetry": "Au", "allowed_in": "infrared", "gruneisen_parameter": 0.31, "slope_cm-1_per_GPa": 2.6, "kinetic_energy_and_motion": "F 99%; bends AsF₆ groups"}, {"frequency_cm-1": 244, "symmetry": "Ag", "allowed_in": "Raman", "gruneisen_parameter": 0.43, "slope_cm-1_per_GPa": 3.7, "kinetic_energy_and_motion": "F 58%, Se 42%; bends AsF₆ groups"}, {"frequency_cm-1": 245, "symmetry": "Ag", "allowed_in": "Raman", "gruneisen_parameter": 0.32, "slope_cm-1_per_GPa": 2.8, "kinetic_energy_and_motion": "Se 55%, F 44%; stretches Se–Se"}, {"frequency_cm-1": 253, "symmetry": "Ag", "allowed_in": "Raman", "gruneisen_parameter": 0.67, "slope_cm-1_per_GPa": 6.0, "kinetic_energy_and_motion": "F 96%; bends AsF₆ groups"}, {"frequency_cm-1": 254, "symmetry": "Bu", "allowed_in": "infrared", "gruneisen_parameter": 0.38, "slope_cm-1_per_GPa": 3.5, "kinetic_energy_and_motion": "Se 99%; stretches Se–Se"}, {"frequency_cm-1": 254, "symmetry": "Bg", "allowed_in": "Raman", "gruneisen_parameter": 0.38, "slope_cm-1_per_GPa": 3.4, "kinetic_energy_and_motion": "Se 100%; stretches Se–Se"}, {"frequency_cm-1": 269, "symmetry": "Au", "allowed_in": "infrared", "gruneisen_parameter": 0.31, "slope_cm-1_per_GPa": 2.9, "kinetic_energy_and_motion": "Se 100%; stretches Se–Se"}, {"frequency_cm-1": 273, "symmetry": "Ag", "allowed_in": "Raman", "gruneisen_parameter": 0.34, "slope_cm-1_per_GPa": 3.2, "kinetic_energy_and_motion": "Se 100%; stretches Se–Se symmetrically"}, {"frequency_cm-1": 352, "symmetry": "Au", "allowed_in": "infrared", "gruneisen_parameter": 0.11, "slope_cm-1_per_GPa": 1.3, "kinetic_energy_and_motion": "F 99%; bends AsF₆ groups"}, {"frequency_cm-1": 355, "symmetry": "Ag", "allowed_in": "Raman", "gruneisen_parameter": 0.15, "slope_cm-1_per_GPa": 1.8, "kinetic_energy_and_motion": "F 99%; bends AsF₆ groups"}, {"frequency_cm-1": 359, "symmetry": "Bu", "allowed_in": "infrared", "gruneisen_parameter": 0.14, "slope_cm-1_per_GPa": 1.8, "kinetic_energy_and_motion": "F 96%; bends AsF₆ groups"}, {"frequency_cm-1": 360, "symmetry": "Au", "allowed_in": "infrared", "gruneisen_parameter": 0.18, "slope_cm-1_per_GPa": 2.3, "kinetic_energy_and_motion": "F 98%; bends AsF₆ groups"}, {"frequency_cm-1": 363, "symmetry": "Bg", "allowed_in": "Raman", "gruneisen_parameter": 0.22, "slope_cm-1_per_GPa": 2.8, "kinetic_energy_and_motion": "F 98%; bends AsF₆ groups"}, {"frequency_cm-1": 365, "symmetry": "Ag", "allowed_in": "Raman", "gruneisen_parameter": 0.26, "slope_cm-1_per_GPa": 3.4, "kinetic_energy_and_motion": "F 100%; bends AsF₆ groups"}, {"frequency_cm-1": 370, "symmetry": "Bg", "allowed_in": "Raman", "gruneisen_parameter": 0.03, "slope_cm-1_per_GPa": 0.4, "kinetic_energy_and_motion": "F 68%, As 32%; bends AsF₆ groups"}, {"frequency_cm-1": 371, "symmetry": "Bu", "allowed_in": "infrared", "gruneisen_parameter": -0.01, "slope_cm-1_per_GPa": -0.2, "kinetic_energy_and_motion": "F 67%, As 33%; bends AsF₆ groups"}, {"frequency_cm-1": 378, "symmetry": "Au", "allowed_in": "infrared", "gruneisen_parameter": 0.02, "slope_cm-1_per_GPa": 0.3, "kinetic_energy_and_motion": "F 68%, As 31%; bends AsF₆ groups"}, {"frequency_cm-1": 379, "symmetry": "Bu", "allowed_in": "infrared", "gruneisen_parameter": 0.0, "slope_cm-1_per_GPa": -0.1, "kinetic_energy_and_motion": "F 73%, As 27%; bends AsF₆ groups"}, {"frequency_cm-1": 386, "symmetry": "Bg", "allowed_in": "Raman", "gruneisen_parameter": 0.04, "slope_cm-1_per_GPa": 0.6, "kinetic_energy_and_motion": "F 73%, As 27%; bends AsF₆ groups"}, {"frequency_cm-1": 387, "symmetry": "Ag", "allowed_in": "Raman", "gruneisen_parameter": 0.04, "slope_cm-1_per_GPa": 0.5, "kinetic_energy_and_motion": "F 69%, As 31%; bends AsF₆ groups"}, {"frequency_cm-1": 543, "symmetry": "Bg", "allowed_in": "Raman", "gruneisen_parameter": 0.22, "slope_cm-1_per_GPa": 4.1, "kinetic_energy_and_motion": "F 98%; stretches As–F antisymmetrically"}, {"frequency_cm-1": 554, "symmetry": "Bu", "allowed_in": "infrared", "gruneisen_parameter": 0.2, "slope_cm-1_per_GPa": 3.9, "kinetic_energy_and_motion": "F 99%; stretches As–F antisymmetrically"}, {"frequency_cm-1": 560, "symmetry": "Au", "allowed_in": "infrared", "gruneisen_parameter": 0.22, "slope_cm-1_per_GPa": 4.3, "kinetic_energy_and_motion": "F 99%; stretches As–F antisymmetrically"}, {"frequency_cm-1": 564, "symmetry": "Ag", "allowed_in": "Raman", "gruneisen_parameter": 0.22, "slope_cm-1_per_GPa": 4.3, "kinetic_energy_and_motion": "F 99%; stretches As–F antisymmetrically"}, {"frequency_cm-1": 649, "symmetry": "Au", "allowed_in": "infrared", "gruneisen_parameter": 0.15, "slope_cm-1_per_GPa": 3.5, "kinetic_energy_and_motion": "F 91%; stretches As–F"}, {"frequency_cm-1": 655, "symmetry": "Ag", "allowed_in": "Raman", "gruneisen_parameter": 0.16, "slope_cm-1_per_GPa": 3.6, "kinetic_energy_and_motion": "F 94%; stretches As–F"}, {"frequency_cm-1": 673, "symmetry": "Bu", "allowed_in": "infrared", "gruneisen_parameter": 0.09, "slope_cm-1_per_GPa": 2.2, "kinetic_energy_and_motion": "F 73%, As 27%; stretches As–F antisymmetrically"}, {"frequency_cm-1": 678, "symmetry": "Bg", "allowed_in": "Raman", "gruneisen_parameter": 0.12, "slope_cm-1_per_GPa": 2.9, "kinetic_energy_and_motion": "F 73%, As 27%; stretches As–F antisymmetrically"}, {"frequency_cm-1": 682, "symmetry": "Bu", "allowed_in": "infrared", "gruneisen_parameter": 0.12, "slope_cm-1_per_GPa": 2.9, "kinetic_energy_and_motion": "F 72%, As 28%; stretches As–F antisymmetrically"}, {"frequency_cm-1": 688, "symmetry": "Au", "allowed_in": "infrared", "gruneisen_parameter": 0.09, "slope_cm-1_per_GPa": 2.3, "kinetic_energy_and_motion": "F 82%, As 18%; stretches As–F"}, {"frequency_cm-1": 691, "symmetry": "Bg", "allowed_in": "Raman", "gruneisen_parameter": 0.1, "slope_cm-1_per_GPa": 2.5, "kinetic_energy_and_motion": "F 70%, As 30%; stretches As–F antisymmetrically"}, {"frequency_cm-1": 695, "symmetry": "Ag", "allowed_in": "Raman", "gruneisen_parameter": 0.09, "slope_cm-1_per_GPa": 2.2, "kinetic_energy_and_motion": "F 77%, As 23%; stretches As–F antisymmetrically"}], "bulk_modulus_GPa": 28, "percent_change_of_axes_for_1_percent_of_volume": {"a": 0.33, "b": 0.4, "c": 0.27}}, "structure": {"cell": {"a": 9.196, "b": 15.287, "c": 5.228, "beta": 92.59}, "sites": [["Ag", "2a", 0, 0, 0], ["Ag", "2d", 0, 0.5, 0.5], ["As", "4g", 0, 0.3244, 0], ["Se", "4i", 0.2249, 0, 0.6195], ["Se", "8j", 0.1099, 0.1184, 0.3949], ["F", "8j", 0.099, 0.3278, 0.2906], ["F", "8j", 0.1123, 0.2445, 0.8837], ["F", "8j", 0.1148, 0.4066, 0.887]], "relaxed_in": "r²SCAN+rVV10", "starting_structure": "a measured one from the Crystallography Open Database"}, "ground_state": {"method": "r²SCAN+rVV10", "program": "dft", "energy_above_hull_meV_per_atom": 0, "magnetic_order": "none"}, "notes_on_the_results": {"notes": ["Its harmonic spectrum, by frozen waves, leaves it unsettled whether any mode is imaginary. The lowest came out at 3i cm⁻¹ at q = (1/2, 0, −1/2)."]}, "run_times": {"this_property": ["r²SCAN+rVV10 relaxation in a fixed cell, 7 runs (22 atoms, 120 k-points): from 15 s (1 step) to 46 s (5 steps) on 16 vCPUs (AMD EPYC), summing to 3.5 min.", "r²SCAN+rVV10 finite-difference Γ-point phonons with their ground state, 3 runs (22 atoms, 45 k-points): 3.2 to 6.7 min each on 16 vCPUs, summing to 16 min.", "Together these used 5.3 vCPU-hours."]}}